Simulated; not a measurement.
{"formula": "BaMgZn2Ga2", "space_group": "P-3m1", "property": "optical response and colour of a metal", "method": {"name": "r²SCAN", "program": "dft", "known_error": "In our tests on 21 metals, its reflectance near 633 nm missed the measured one by 4 percentage points in the median, but by 19 to 28 in copper, TiN and AuAl₂, and in an earlier test by 38 in VN."}, "notes": ["The spectrum is that of independent particles, without local fields or spin–orbit coupling. The free electrons' damping isn't calculated, but taken as 0.1 eV. The transitions between bands are smeared by 0.1 eV, and their lifetimes, which would smooth peaks and dips, are left out.", "A reflectance is a flat surface's at normal incidence, and the colour is that of its mirror reflection in daylight. They and ε are means over polarisations. The film is free-standing and has that mean ε, and the sunlight is AM1.5G. The sphere is far smaller than the wavelength, and a value for a range is a mean over photon energy.", "The lowest plasmon is taken as the first energy at which ε₁ rises through zero with an ε₂ under 2, or under 5 if that zero is sharp. The strongest peak of energy loss can lie far higher. Over 8 eV ε₁ often grazes zero, so the plasmon can be many eV wide, and another zero could have counted. Its energy hasn't been tested against measurement."], "structure": {"cell": {"a": 4.404, "c": 7.901}, "sites": [["Ba", "1a", 0, 0, 0], ["Mg", "1b", 0, 0, 0.5], ["Zn", "2d", "1/3", "2/3", 0.3226], ["Ga", "2d", "1/3", "2/3", 0.6979]], "relaxed_in": "r²SCAN", "starting_structure": "a calculated one from the Alexandria database"}, "values": {"unscreened_plasma_energy_of_free_electrons_eV": 4.65, "least_unscreened_plasma_energy_over_polarisations_eV": 3.87, "polarisation_of_plasmon_and_onset": "across c", "lowest_plasmon_eV": 10.98, "interband_onset_eV": null, "reflectance_percent": {"450 nm": 63, "550 nm": 58, "633 nm": 56, "650 nm": 54}, "permittivity_at_633_nm": {"ε1": 6.0, "ε2": 29}, "interband_ε2": {"0.5 eV": 42, "0.75 eV": 20, "1 eV": 16, "1.25 eV": 17, "1.5 eV": 19, "2 eV": 30, "3 eV": 13, "5 eV": 4.8}, "colour_CIELAB": {"L*": 81, "a*": 1, "b*": -4, "C*": 4}, "sunlight_absorbed_by_an_opaque_piece_percent": 42, "daylight_through_a_10_nm_film_percent": 16, "width_of_hyperbolic_range_eV": 0.0, "absorption_of_a_small_sphere_in_water_um2_per_um3": {"400 to 700 nm": 11, "700 to 1350 nm": 5.8}, "mean_interband_ε2_from_800_to_2500_nm": 20}, "ground_state": {"method": "r²SCAN", "program": "dft", "energy_above_hull_meV_per_atom": 28, "magnetic_order": "none"}, "notes_on_the_results": {"notes": ["The free electrons' plasma energy is 4.65 eV (5.0 across c and 3.9 along c). The plasmon is given for light polarised across c, where the crystal conducts best. That polarisation's ε₁ first rises through zero at 1.24 eV, but with an ε₂ of 20 that is too damped to count as a plasmon. The lowest zero that is sharp, or has little loss, is the plasmon at 10.98 eV.", "Up to 8 eV, the mean ε₂ of the transitions between bands has a local peak of 30 at 2.0 eV. For light polarised across c, the ε₂ of the transitions between bands is already over 1 at 0.3 eV, the lowest energy that is looked at, so no onset is given. A clear window, in which it stays under 1 just above the plasmon, is looked for only where the plasmon lies under 5 eV.", "At 633 nm, by axis, ε is 5.9 + 34i across c and 6.2 + 18i along c. Depending on the polarisation, it reflects 60% across c and 47% along c, a contrast of 13 points.", "The absorption of a small sphere of it in water has no strong, clear peak between 0.5 and 5 eV, but rises to 103 μm² per μm³ by 5 eV. The sphere's plasmon needs ε₁ near −3.5 and a small ε₂.", "From 2.05 eV to 3.42 eV, ε₁ is negative for one polarisation and positive for another, and that is the widest of several such stretches. But to count as hyperbolic it has to be larger in size than ε₂ in both, and no such range is 0.05 eV wide. Within that stretch it comes nearest at 2.52 eV, where ε is −14 + 25i across c and 7.0 + 13i along c."]}, "run_times": {"this_property": ["r²SCAN single point with independent-particle optics (6 atoms, 576 k-points, 79 bands, k·p interpolation between the k-points): 52 s on 4 vCPUs (AMD EPYC)."]}}